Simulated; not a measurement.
{"what": "Modifying a surface, as before an etch: added S, on bare Ru(0001)", "coverage": "9 S atoms in the cell, which is 11.9 per nm², or 3/4 for each (1×1) cell of the unreconstructed face", "series": "The coverage changes, through 1, 3, 4, 6, 9 and 12 in the cell.", "method": "Plane-wave PAW DFT in our DFT code, with a smooth cutoff centred on 570 eV, a shifted 4×4 mesh, a dipole correction, and Gaussian smearing of 0.2 eV, extrapolated to zero. Slabs and gases were relaxed in r²SCAN+rVV10. RPBE and rev-vdW-DF2 are single points on the r²SCAN+rVV10 structures and lattice, and of those only rev-vdW-DF2 has dispersion. The cell keeps the untreated lattice, so a modified layer can be strained. Energies have no zero-point, thermal or spin–orbit terms, and none is a barrier. Each slab's energy had a search for lower electronic states, spin-polarised ones included. Each gas is the lowest of a few shapes, in each functional's own lowest spin, which needn't be the measured ground state.", "starting_surface": "Ru₆₀, over 75.6 Å². The slab was cut from the bulk crystal, with 5 atomic layers. The lowest 2 are held at the bulk's places.", "search": "Basin hopping with short anneals, on the learned potentials PET-MAD-XS and PET-MAD-S (1.6), which have no spin, tried 11,549 structures, with the added atoms on the surface, in its bonds and beneath it. The lowest structures at a lower coverage (repeated at other sites) and with other added elements were also tried here, first on a learned potential. The surface's own atoms could move, but none was added or lost. A structure didn't count if a molecule had come off, if two like added atoms had bonded, if one lay among the held atoms, or if it stood over 6 Å above the starting top. DFT calculated 16 of them and relaxed 6, with PET-MAD-S choosing the optimiser's steps. DFT ranked them without spin, apart from the few that had a search for lower states, and then tried 11 of the others again with spin. The lowest in this cell needn't be the real surface's form, nor one that it can reach.", "known_errors": "This kind's check against measurements passed for structures, and missed for energies and levels. In r²SCAN+rVV10, 25 bond lengths of adatoms on metals, Si and Ge were off by a mean 1.3% (0.03 Å), and the commonest site was right in all 30 layers, though for I on Ni(100) the lowest structure was a rebuilt one, and not the measured overlayer. It overbound H, O, Cl and I on metals by a mean 12% of the bond to the free atom (0.41 eV in 14 cases, against a mark of 8%), and by 28% in the four with a halogen. On those 14, rev-vdW-DF2 erred by 12% and RPBE by 5%. They take the lowest calculated coverage, which can be below the measured one. In r²SCAN+rVV10, eight changes of a work function, ionisation energy or electron affinity were off by a mean 38% (0.51 eV, against a mark of 25%), and 11 of 12 measured signs were right. The largest error was 87% (2.6 eV), for O on diamond, where the search found a rebuilt layer that the real surface needn't have. Against nine measured enthalpies of reactions among main-group gases, the bare electronic energies were off by a mean 2% (0.16 eV) in r²SCAN+rVV10, 8% in RPBE, 5% in rev-vdW-DF2 and 2% in HSE06. Against four of tungsten's fluorides, which also lack spin–orbit coupling, r²SCAN+rVV10 overbound by a mean 7% (0.9 eV). Removal energies haven't been checked against measurements, and aren't etch rates. They can jump by several eV between coverages, with how well the hole heals. Of about 1,600 whose remaining atoms another calculation also reached, a fifth were over 10% lower with the rest in its lowest known form. RPBE's removal energies can be far below the others'. In one test each on Si, TiN and HfO₂, relaxing the slabs in RPBE at its own volume raised them by 1, 5 and 19% (up to 0.65 eV), which closed under a fifth of that difference. A second search, twice as hard and from another seed, ended over 0.05 eV a cell above or below the first in 3 of 78 plain overlayers, and in 33 of 76 rebuilt layers. Those 33 differed by a median 3% of the mean reaction energy (0.04 eV), and four by over 10%. On the same structures and one k-point, VASP differed from our DFT code by a mean 0.7% in both 173 reaction energies (0.01 eV) and 100 removal energies (0.03 eV). Lower structures can still have been missed. A rebuilt layer's shift of levels depends on the structure that its search ended in, which all the methods share. In 76 such layers a second search moved it by a mean 22% (0.24 eV) in r²SCAN+rVV10, and by up to 2 eV, with a change of sign. It moved 78 plain overlayers' shifts by a mean 4%, and seven of those by 0.05 to 0.5 eV. We relaxed two coverages of N on this face again in r²SCAN+rVV10, on a slab with two more free layers. That raised their mean energies from N₂ by 7 and 18% (0.10 and 0.03 eV), and moved their changes of the work function by under 10%.", "lowest_structure_in_r²SCAN+rVV10": "Back bonds broken in the cell: 9. Added atoms that lie beneath a neighbour: 2. Atoms other than H, N, O, S and halogens that lie over 1.2 Å from the starting places that they best match: 2 Ru (up to 1.6 Å; 2 lifted by over 1.5 Å, and at most 1.5).", "reaction_energies_eV (negative is downhill)": [{"reaction": "1/2 S₂(g) → S(surface)", "mean_from_the_starting_surface": {"r²SCAN+rVV10": -2.46, "RPBE": -1.74, "rev-vdW-DF2": -2.32}, "methods_on_its_sign": "they agree", "mean_from_6_to_9_in_the_cell": {"r²SCAN+rVV10": -1.02, "RPBE": -0.4, "rev-vdW-DF2": -0.94}}, {"reaction": "S(g) → S(surface)", "mean_from_the_starting_surface": {"r²SCAN+rVV10": -4.88, "RPBE": -4.09, "rev-vdW-DF2": -4.78}, "methods_on_its_sign": "they agree"}, {"reaction": "H₂S(g) → S(surface) + H₂(g)", "mean_from_the_starting_surface": {"r²SCAN+rVV10": -1.64, "RPBE": -0.98, "rev-vdW-DF2": -1.55}, "methods_on_its_sign": "they agree"}], "taking_off_an_atom": {"about": "The energy to take one atom of the surface into the gas, alone or with ligands from within 5 Å. PET-MAD-S ranked up to 12 unlike atoms that have enough within that reach, mostly with only their own and the nearest others, and DFT relaxed what the easiest of those left behind. That had no further search, so each value is an upper bound on its reaction's energy in this cell. A lone atom was taken from a modified site. Bonds and moves are net changes, since a like atom can drop into the hole. Only these products were tried.", "from_this_surface": [{"leaves_as": "Ru(g)", "its_unpaired_electrons_in_r²SCAN+rVV10": 4, "energy_eV": {"r²SCAN+rVV10": 7.22, "RPBE": 6.48, "rev-vdW-DF2": 7.59}, "methods_on_the_sign": "they agree", "bonds_cut": {"Ru–Ru": 2, "Ru–S": 4}, "net_bonds_gained_by_the_rest": {"Ru–S": 2}, "atoms_tried": 7, "largest_move_of_the_rest_Å": 0.65}], "from_the_starting_surface": [{"leaves_as": "Ru(g)", "its_unpaired_electrons_in_r²SCAN+rVV10": 4, "energy_eV": {"r²SCAN+rVV10": 8.33, "RPBE": 7.4, "rev-vdW-DF2": 8.71}, "methods_on_the_sign": "they agree", "bonds_cut": {"Ru–Ru": 9}, "atoms_tried": 1, "largest_move_of_the_rest_Å": 0.05}]}, "the_modified_layer": {"about": "All in r²SCAN+rVV10, as means over each group. For the surface's own atoms, two numbers are the values before and after the modification. Bonds are judged by distance. A back bond joins two of the starting surface's atoms, other than H and terminal groups, and counts as broken once it's 25% longer or another atom has gone into it. ICOHP (more negative for a stronger covalent bond, and not a bond energy) and the bond order ICOBI come from our DFT code's own, still provisional projection, and compare only between bonds of the same elements. Bader's charges are left out where their basins are in doubt. Löwdin's depend on the projection, and show only trends.", "added_atoms": [{"atoms": "7 S, bonded to 3 Ru", "height_over_those_Å": 1.45, "Bader_charge_e": -0.39, "Löwdin_charge_e": -0.11, "S–Ru": {"length_Å": 2.294, "range_Å": [2.24, 2.36], "ICOHP_eV": -3.34, "ICOBI": 0.57}}, {"atoms": "2 S, bonded to 4 Ru, with at least one of those over 0.6 Å above it", "height_over_those_Å": 0.59, "Bader_charge_e": -0.49, "Löwdin_charge_e": 0.19, "S–Ru": {"length_Å": 2.191, "range_Å": [2.13, 2.24], "ICOHP_eV": -3.57, "ICOBI": 0.46}}], "lowest_and_highest_added_atom_over_the_starting_top_Å": [-0.57, 2.84], "mean_distance_to_the_nearest_like_added_atom_Å": {"S": 3.14}, "the_surface's_atoms": [{"atoms": "10 Ru, bonded to 1 S of the added atoms", "rise_Å": 0.01, "Bader_charge_e": [-0.01, 0.15], "change_of_Löwdin_charge_e": 0.07, "back_bonds_an_atom": {"before": 10.2, "kept": 9.8, "broken": 0.4}, "kept_back_bonds": {"to": "Ru", "length_Å": [2.659, 2.692], "ICOHP_eV": [-1.52, -1.41], "ICOBI": [0.329, 0.302]}}, {"atoms": "4 Ru, bonded to 2 S of the added atoms", "rise_Å": 0.28, "Bader_charge_e": [-0.03, 0.21], "change_of_Löwdin_charge_e": 0.07, "back_bonds_an_atom": {"before": 9.8, "kept": 9.0, "broken": 0.8}, "kept_back_bonds": {"to": "Ru", "length_Å": [2.662, 2.786], "ICOHP_eV": [-1.53, -1.18], "ICOBI": [0.336, 0.266]}}, {"atoms": "1 Ru, bonded to 3 S of the added atoms", "rise_Å": 0.89, "Bader_charge_e": [-0.06, 0.39], "change_of_Löwdin_charge_e": 0.17, "back_bonds_an_atom": {"before": 9.0, "kept": 6.0, "broken": 3.0}, "kept_back_bonds": {"to": "Ru", "length_Å": [2.697, 2.892], "ICOHP_eV": [-1.5, -0.87], "ICOBI": [0.337, 0.234]}}, {"atoms": "2 lifted Ru, bonded to 4 S of the added atoms", "rise_Å": 1.55, "Bader_charge_e": [-0.06, 0.5], "change_of_Löwdin_charge_e": 0.23, "back_bonds_an_atom": {"before": 9.0, "kept": 6.0, "broken": 3.0}, "kept_back_bonds": {"to": "Ru", "length_Å": [2.697, 3.002], "ICOHP_eV": [-1.5, -0.63], "ICOBI": [0.337, 0.192]}}], "broken_back_bonds_in_the_cell": 9}, "levels_eV": {"work_function_before_and_after": {"r²SCAN+rVV10": [5.08, 5.23], "RPBE": [4.8, 4.94], "rev-vdW-DF2": [5.23, 5.24]}, "its_change": {"r²SCAN+rVV10": 0.15, "RPBE": 0.15, "rev-vdW-DF2": 0.0}}, "other_structures": {"others_that_r²SCAN+rVV10_relaxed_to_within_0.01_to_0.2_eV_a_cell": 1, "some_with_other_sites_or_bonds (which needn't be the next lowest)": [{"r²SCAN+rVV10_energy_above_this_one_eV_a_cell": 0.35, "added_atoms": "6 S bonded to 3 Ru, in an hcp hollow; 3 S bonded to 3 Ru, in an fcc hollow. Broken bonds of the surface's own: 0."}]}, "structure": {"about": "Relaxed in r²SCAN+rVV10, in Cartesian Å, and without its 36 deepest atoms.", "cell": [[9.343, 0.0, 0.0], [-4.671, 8.091, 0.0], [0.0, 0.0, 28.0]], "added": ["S 1.47 7.95 13.29", "S -0.15 1.92 12.54", "S 6.41 3.53 12.54", "S 3.16 1.63 12.51", "S 4.50 6.25 12.51", "S -1.23 6.54 12.36", "S 1.61 4.90 12.36", "S 3.24 8.04 9.87", "S 5.34 1.43 9.87"], "others": ["Ru 8.01 0.06 12.00", "Ru 5.39 1.57 11.99", "Ru 0.81 6.80 11.34", "Ru -1.46 2.86 10.86", "Ru 3.02 0.05 10.78", "Ru 3.21 5.34 10.78", "Ru 3.04 2.73 10.51", "Ru -3.83 6.70 10.51", "Ru 0.79 1.45 10.50", "Ru 5.53 4.11 10.50", "Ru -1.56 5.45 10.43", "Ru 0.83 4.07 10.43", "Ru 1.51 8.02 8.44", "Ru 1.58 0.01 8.41", "Ru 3.89 4.07 8.41", "Ru -0.78 4.04 8.39", "Ru -0.77 6.74 8.38", "Ru 1.55 5.40 8.38", "Ru 1.56 2.71 8.37", "Ru -3.11 5.40 8.37", "Ru 6.27 2.77 8.36", "Ru -0.73 1.42 8.36", "Ru 3.93 6.65 8.35", "Ru 3.80 1.34 8.35"]}, "run_times": ["r²SCAN+rVV10 relaxation of the starting surface in our DFT code, with other functionals' single points (60 atoms): 1,466 s on 16 vCPUs (AMD EPYC).", "r²SCAN+rVV10 relaxations of a gas in our DFT code, with other functionals' single points, 5 runs (1 to 3 atoms): 29 to 671 s each on 8 vCPUs (AMD EPYC).", "relaxations with the treatment undone, on the learned potential PET-MAD-S (1.6): 20 s on 32 vCPUs (Intel Xeon).", "r²SCAN+rVV10 relaxations of the surfaces that products leave behind, in our DFT code, with other functionals' single points, 2 runs (59 to 68 atoms): 719 to 1,995 s each on 32 vCPUs (AMD EPYC, Intel Xeon).", "basin hopping on the learned potentials PET-MAD-XS and PET-MAD-S (1.6), 2 runs (69 atoms): 831 to 1,705 s each on 16 vCPUs (AMD EPYC).", "r²SCAN+rVV10 relaxations of a coverage's candidates in our DFT code, with other functionals' single points, 2 runs (69 atoms): 2,405 to 4,149 s each on 32 vCPUs (AMD EPYC).", "relaxations with a learned potential, and not DFT, 2 runs (69 atoms): 1 s each on one shared H100."]}